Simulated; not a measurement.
{"material": "Pb(001) on CaMoO₄(112) (scheelite structure)", "family": "metal films on oxides and halides", "design": {"metal": "Pb(001)", "substrate": "CaMoO4(112)"}, "interface": "Pb(001) on CaMoO₄(112) (scheelite structure)", "metal_structure": "fcc", "model": "A clean film on a clean face, at 0 K. It is strained to a common cell with at least six of its atoms to a layer, and never to a smaller one or a multiple of that, even where the two lattices match, so it usually meets the face at many different sites. The work of adhesion is the work to part them, or twice the metal's surface energy if that is less. The contact angle follows from it by the Young–Dupré equation.", "method": "r²SCAN+rVV10 with PAW at 450 eV, in the DFT code. The learned potential PET-MAD searched for the face's reconstruction and the film's placing, and DFT relaxed the lowest that it found, with the ceramic's lower half held and the film's outer layers rigid. There is no dipole correction. Each material's crystal and surface energy, and an insulator's band edges, were calculated once beforehand, and aren't among this design's timed runs.", "check_against_measurements": {"summary": "The work of adhesion was compared with published wetting, mostly read at second hand (Harding 1970, Ogino 1973, Li 1992, Gladkikh 2015, and others). Nearly all is of liquid drops, whose works were divided by 0.78, the median ratio of the liquids' measured tensions to the calculated surface energies. On 46 pairs, changes were 0.73 J/m² off, against 0.84 for predicting none, but changes of substrate alone were no better than predicting none, and Fe, Co and Ni on silica came out about 1 J/m² too low. So the least change is supported only for a change of metal. A single contact angle, fitted to all pairs, does better, at 0.60. Pairs that reacted in the laboratory were left out, though some are allowed here, such as Ti on MgO. The angle was not scored, and the height and the barrier are unchecked. Three pairs that were found later, on Y₂O₃ and BaTiO₃, were missed by 0.4 to 0.6 J/m², and leave those figures nearly as they are. Only 16 of the listed crystals were compared, so the rest are unchecked, as are films of Sb, Bi and compounds.", "properties": {"work of adhesion": {"bar": "missed, with an error in a change of 0.73 J/m² where at most 0.45 was allowed, and 73% of signs right where 80% were needed", "least_change_taken_as_resolved": "0.8 J/m²"}}, "failed": {"a work of adhesion's change between two substrates": "an error in a change of 0.68 J/m², against a bar of 0.45 and 0.60 for predicting no change"}}, "warnings": ["A barrier below about 1 eV may be no barrier at all, since r²SCAN's Fermi level stops near its own conduction edge, which lies up to 0.8 eV below HSE06's.", "There is no Hubbard U, and no spin unless the metal is a magnet, so electrons that pass to the oxide's cations are poorly described."], "work_of_adhesion_J_per_m2": 0.36, "work_to_part_J_per_m2": 0.36, "work_to_part_before_sides_relax_J_per_m2": 0.4, "work_to_part_by_PET_MAD_J_per_m2": 0.22, "given_back_as_sides_relax_J_per_m2": {"film": 0.02, "ceramic": 0.03}, "contact_angle_degrees": 103, "metal_surface_energy_J_per_m2": 0.47, "ceramic_surface_energy_mean_of_both_faces_J_per_m2": 0.8, "first_layer_above_highest_ceramic_atom_angstrom": 1.93, "first_layer_to_nearest_ceramic_atom": {"Pb–O": {"least_angstrom": 2.61, "mean_angstrom": 3.13, "film_atoms": 12, "film_atoms_near_the_least": 4, "near_means_within_angstrom": 0.35}, "Pb–Ca": {"least_angstrom": 3.73, "mean_angstrom": 4.24, "film_atoms": 12, "film_atoms_near_the_least": 4, "near_means_within_angstrom": 0.35}, "Pb–Mo": {"least_angstrom": 3.84, "mean_angstrom": 4.29, "film_atoms": 12, "film_atoms_near_the_least": 7, "near_means_within_angstrom": 0.35}}, "in_the_top_angstrom_of_a_cell_of_the_bare_face": "2 O", "area_angstrom2": 148.8, "film_principal_strains": [0.0659, -0.0517], "angle_as_laid_between_film_shortest_in_plane_bond_and_face_shortest_repeat_degrees": 41.1, "k_mesh": [3, 2, 1], "electron_barrier_with_HSE06_edges_eV": 0.58, "ceramic_HSE06_gap_on_its_mesh_eV": 4.86, "barrier_range_over_the_middle_atoms_eV": 0.54, "barrier_definition": "The bulk's HSE06 conduction edge, lined up on the electrostatic potential at the slab's middle atoms, less the slab's r²SCAN+rVV10 Fermi level. The range is the span of those atoms' line-ups. That span is between single sites of a thin, relaxed slab, and isn't the mean's error. In 173 test designs the innermost atoms alone moved the mean by at most about 0.25 eV.", "bulk_HSE06_and_r2SCAN_edges_seconds_on_16_CPUs": 61, "crystals": ["CaMoO₄ is indexed in I41/a, with a = 5.202 Å, c = 11.306 Å, as DFT relaxed it. It started from the Crystallography Open Database's entry 1570754, which PET-MAD relaxed first."], "structure_relaxed_by_PET_MAD": {"cell_angstrom": [[-7.357, 6.744, 0.0], [-7.357, -13.488, 0.0], [0.0, 0.0, 30.388]], "elements": ["O", "O", "O", "O", "O", "O", "O", "O", "O", "O", "O", "O", "Ca", "Ca", "Ca", "Ca", "Ca", "Ca", "Mo", "Mo", "Mo", "Mo", "Mo", "Mo", "O", "O", "O", "O", "O", "O", "O", "O", "O", "O", "O", "O", "O", "O", "O", "O", "O", "O", "O", "O", "O", "O", "O", "O", "Ca", "Ca", "Ca", "Ca", "Ca", "Ca", "Mo", "Mo", "Mo", "Mo", "Mo", "Mo", "O", "O", "O", "O", "O", "O", "O", "O", "O", "O", "O", "O", "O", "O", "O", "O", "O", "O", "O", "O", "O", "O", "O", "O", "Ca", "Ca", "Ca", "Ca", "Ca", "Ca", "Mo", "Mo", "Mo", "Mo", "Mo", "Mo", "O", "O", "O", "O", "O", "O", "O", "O", "O", "O", "O", "O", "Pb", "Pb", "Pb", "Pb", "Pb", "Pb", "Pb", "Pb", "Pb", "Pb", "Pb", "Pb", "Pb", "Pb", "Pb", "Pb", "Pb", "Pb", "Pb", "Pb", "Pb", "Pb", "Pb", "Pb", "Pb", "Pb", "Pb", "Pb", "Pb", "Pb", "Pb", "Pb", "Pb", "Pb", "Pb", "Pb", "Pb", "Pb", "Pb", "Pb", "Pb", "Pb", "Pb", "Pb", "Pb", "Pb", "Pb", "Pb"], "positions_angstrom": [[-9.052, -0.825, 5.5], [-9.052, -7.569, 5.5], [-1.695, -0.825, 5.5], [-8.756, -4.53, 6.372], [-8.756, -11.275, 6.372], [-8.756, 2.214, 6.372], [-6.949, -9.086, 6.59], [-6.949, 4.402, 6.59], [-6.949, -2.342, 6.59], [-13.186, -4.943, 6.787], [-5.829, 1.802, 6.787], [-5.829, -4.943, 6.787], [-5.646, -7.26, 7.315], [-13.003, -7.26, 7.315], [-5.646, -0.516, 7.315], [-10.944, -4.119, 7.288], [-3.587, 2.626, 7.288], [-3.587, -4.119, 7.288], [-9.242, -0.638, 7.173], [-9.242, -7.382, 7.173], [-1.885, -0.638, 7.173], [-7.3, -3.962, 7.171], [-7.3, -10.707, 7.171], [-7.3, 2.782, 7.171], [-10.76, -6.41, 7.366], [-3.403, 0.334, 7.366], [-10.76, 0.334, 7.366], [-9.671, -2.236, 7.869], [-9.671, -8.981, 7.869], [-2.314, -2.236, 7.869], [-7.758, 0.045, 7.966], [-7.758, -6.7, 7.966], [-0.401, 0.045, 7.966], [-5.136, -9.384, 8.541], [-5.136, 4.104, 8.541], [-5.136, -2.64, 8.541], [-7.632, -3.972, 8.938], [-7.632, -10.716, 8.938], [-7.632, 2.772, 8.938], [-12.507, -6.634, 9.483], [-5.15, 0.11, 9.483], [-5.15, -6.634, 9.483], [-10.704, -4.417, 9.581], [-3.348, 2.328, 9.581], [-3.348, -4.417, 9.581], [-9.581, -0.264, 10.025], [-9.581, -7.008, 10.025], [-2.224, -0.264, 10.025], [-9.196, -2.646, 10.274], [-9.196, -9.391, 10.274], [-1.839, -2.646, 10.274], [-7.357, -6.019, 10.274], [-7.357, -12.763, 10.274], [-7.357, 0.726, 10.274], [-5.518, -9.391, 10.274], [-5.518, 4.098, 10.274], [-5.518, -2.646, 10.274], [-11.035, -6.019, 10.274], [-3.678, 0.726, 10.274], [-3.678, -6.019, 10.274], [-6.942, -8.385, 10.594], [-6.95, 5.095, 10.595], [-6.945, -1.644, 10.6], [-13.22, -4.23, 11.015], [-5.858, 2.51, 11.011], [-5.861, -4.233, 11.014], [-11.41, -2.057, 11.108], [-11.407, -8.799, 11.099], [-4.048, -2.06, 11.1], [-8.876, -4.673, 11.676], [-8.902, -11.417, 11.672], [-8.885, 2.082, 11.693], [-11.398, -6.021, 12.023], [-4.048, 0.718, 12.023], [-4.048, -6.024, 12.023], [-8.769, -1.947, 12.637], [-8.761, -8.695, 12.634], [-1.394, -1.949, 12.686], [-14.229, -6.414, 12.738], [-6.881, 0.317, 12.779], [-6.881, -6.438, 12.85], [-5.789, -8.975, 13.36], [-5.78, 4.523, 13.308], [-5.784, -2.229, 13.324], [-12.918, -4.532, 13.278], [-5.572, 2.216, 13.278], [-5.563, -4.535, 13.279], [-10.92, -1.358, 13.24], [-10.905, -8.101, 13.236], [-3.553, -1.358, 13.23], [-9.23, -4.676, 13.427], [-9.242, -11.428, 13.425], [-9.232, 2.074, 13.447], [-7.308, -1.279, 13.44], [-7.323, -8.041, 13.491], [-7.282, 5.497, 13.45], [-10.695, -3.685, 13.793], [-3.345, 3.05, 13.806], [-3.345, -3.681, 13.81], [-9.603, -6.285, 14.031], [-2.245, 0.442, 14.028], [-9.607, 0.458, 14.048], [-7.776, -4.109, 14.264], [-7.786, -10.856, 14.252], [-7.778, 2.623, 14.284], [-7.476, 5.73, 15.157], [-7.564, -1.121, 15.149], [-7.64, -7.923, 15.192], [-15.766, 1.895, 17.283], [-13.364, 4.622, 17.297], [-10.972, 7.368, 17.304], [-15.79, -3.192, 17.22], [-13.302, -0.333, 17.28], [-10.981, 2.376, 17.423], [-8.596, 5.043, 17.337], [-13.325, -5.458, 17.313], [-10.951, -2.677, 17.317], [-15.905, 6.916, 17.288], [-13.428, 9.622, 17.322], [-18.306, -1.031, 17.351], [-18.267, 1.55, 19.62], [-15.837, 4.386, 19.61], [-13.403, 7.146, 19.641], [-10.946, 9.911, 19.608], [-15.818, -0.687, 19.567], [-13.394, 2.124, 19.73], [-11.01, 4.87, 19.761], [-8.474, 7.695, 19.542], [-13.375, -2.938, 19.611], [-10.954, -0.154, 19.732], [-8.535, 2.599, 19.757], [-6.057, 5.418, 19.594], [-15.849, 1.812, 22.411], [-13.397, 4.622, 22.411], [-10.945, 7.432, 22.411], [-15.849, -3.247, 22.411], [-13.397, -0.436, 22.411], [-10.945, 2.374, 22.411], [-8.492, 5.184, 22.411], [-13.397, -5.495, 22.411], [-10.945, -2.684, 22.411], [-15.849, 6.87, 22.411], [-13.397, 9.68, 22.411], [-18.302, -0.998, 22.411], [-18.302, 1.531, 24.888], [-15.849, 4.341, 24.888], [-13.397, 7.151, 24.888], [-10.945, 9.961, 24.888], [-15.849, -0.718, 24.888], [-13.397, 2.093, 24.888], [-10.945, 4.903, 24.888], [-8.492, 7.713, 24.888], [-13.397, -2.966, 24.888], [-10.945, -0.156, 24.888], [-8.492, 2.655, 24.888], [-6.04, 5.465, 24.888]]}, "structure_relaxed_by_DFT": {"cell_angstrom": [[-7.357, 6.744, 0.0], [-7.357, -13.488, 0.0], [0.0, 0.0, 30.388]], "elements": ["O", "O", "O", "O", "O", "O", "O", "O", "O", "O", "O", "O", "Ca", "Ca", "Ca", "Ca", "Ca", "Ca", "Mo", "Mo", "Mo", "Mo", "Mo", "Mo", "O", "O", "O", "O", "O", "O", "O", "O", "O", "O", "O", "O", "O", "O", "O", "O", "O", "O", "O", "O", "O", "O", "O", "O", "Ca", "Ca", "Ca", "Ca", "Ca", "Ca", "Mo", "Mo", "Mo", "Mo", "Mo", "Mo", "O", "O", "O", "O", "O", "O", "O", "O", "O", "O", "O", "O", "O", "O", "O", "O", "O", "O", "O", "O", "O", "O", "O", "O", "Ca", "Ca", "Ca", "Ca", "Ca", "Ca", "Mo", "Mo", "Mo", "Mo", "Mo", "Mo", "O", "O", "O", "O", "O", "O", "O", "O", "O", "O", "O", "O", "Pb", "Pb", "Pb", "Pb", "Pb", "Pb", "Pb", "Pb", "Pb", "Pb", "Pb", "Pb", "Pb", "Pb", "Pb", "Pb", "Pb", "Pb", "Pb", "Pb", "Pb", "Pb", "Pb", "Pb", "Pb", "Pb", "Pb", "Pb", "Pb", "Pb", "Pb", "Pb", "Pb", "Pb", "Pb", "Pb", "Pb", "Pb", "Pb", "Pb", "Pb", "Pb", "Pb", "Pb", "Pb", "Pb", "Pb", "Pb"], "positions_angstrom": [[-9.052, -0.825, 5.5], [-9.052, -7.569, 5.5], [-1.695, -0.825, 5.5], [-8.756, -4.53, 6.372], [-8.756, -11.275, 6.372], [-8.756, 2.214, 6.372], [-6.949, -9.086, 6.59], [-6.949, 4.402, 6.59], [-6.949, -2.342, 6.59], [-13.186, -4.943, 6.787], [-5.829, 1.802, 6.787], [-5.829, -4.943, 6.787], [-5.646, -7.26, 7.315], [-13.003, -7.26, 7.315], [-5.646, -0.516, 7.315], [-10.944, -4.119, 7.288], [-3.587, 2.626, 7.288], [-3.587, -4.119, 7.288], [-9.242, -0.638, 7.173], [-9.242, -7.382, 7.173], [-1.885, -0.638, 7.173], [-7.3, -3.962, 7.171], [-7.3, -10.707, 7.171], [-7.3, 2.782, 7.171], [-10.76, -6.41, 7.366], [-3.403, 0.334, 7.366], [-10.76, 0.334, 7.366], [-9.671, -2.236, 7.869], [-9.671, -8.981, 7.869], [-2.314, -2.236, 7.869], [-7.758, 0.045, 7.966], [-7.758, -6.7, 7.966], [-0.401, 0.045, 7.966], [-5.136, -9.384, 8.541], [-5.136, 4.104, 8.541], [-5.136, -2.64, 8.541], [-7.632, -3.972, 8.938], [-7.632, -10.716, 8.938], [-7.632, 2.772, 8.938], [-12.507, -6.634, 9.483], [-5.15, 0.11, 9.483], [-5.15, -6.634, 9.483], [-10.704, -4.417, 9.581], [-3.348, 2.328, 9.581], [-3.348, -4.417, 9.581], [-9.581, -0.264, 10.025], [-9.581, -7.008, 10.025], [-2.224, -0.264, 10.025], [-9.196, -2.646, 10.274], [-9.196, -9.391, 10.274], [-1.839, -2.646, 10.274], [-7.357, -6.019, 10.274], [-7.357, -12.763, 10.274], [-7.357, 0.726, 10.274], [-5.518, -9.391, 10.274], [-5.518, 4.098, 10.274], [-5.518, -2.646, 10.274], [-11.035, -6.019, 10.274], [-3.678, 0.726, 10.274], [-3.678, -6.019, 10.274], [-6.955, -8.39, 10.553], [-6.965, 5.091, 10.544], [-6.958, -1.646, 10.558], [-13.2, -4.241, 10.983], [-5.837, 2.496, 10.975], [-5.844, -4.244, 10.982], [-11.414, -2.027, 11.081], [-11.407, -8.771, 11.068], [-4.049, -2.033, 11.073], [-8.893, -4.692, 11.571], [-8.912, -11.439, 11.571], [-8.895, 2.067, 11.599], [-11.394, -6.019, 12.012], [-4.043, 0.719, 12.014], [-4.045, -6.018, 12.012], [-8.814, -1.951, 12.54], [-8.804, -8.704, 12.55], [-1.423, -1.95, 12.613], [-14.213, -6.416, 12.629], [-6.884, 0.312, 12.678], [-6.889, -6.445, 12.742], [-5.81, -9.003, 13.228], [-5.794, 4.48, 13.149], [-5.802, -2.263, 13.171], [-12.929, -4.562, 13.311], [-5.582, 2.183, 13.307], [-5.58, -4.567, 13.311], [-10.932, -1.385, 13.285], [-10.912, -8.136, 13.286], [-3.558, -1.384, 13.279], [-9.238, -4.695, 13.331], [-9.243, -11.45, 13.333], [-9.241, 2.057, 13.36], [-7.319, -1.302, 13.31], [-7.336, -8.057, 13.38], [-7.274, 5.487, 13.335], [-10.706, -3.717, 13.701], [-3.351, 3.01, 13.726], [-3.355, -3.709, 13.731], [-9.555, -6.309, 13.941], [-2.176, 0.413, 13.938], [-9.572, 0.435, 13.959], [-7.793, -4.084, 14.139], [-7.798, -10.84, 14.138], [-7.799, 2.632, 14.188], [-7.378, 5.728, 15.036], [-7.539, -1.159, 15.014], [-7.62, -7.945, 15.076], [-15.743, 1.905, 17.072], [-13.331, 4.61, 17.03], [-11.161, 7.286, 16.926], [-15.928, -3.277, 16.967], [-13.235, -0.233, 16.967], [-11.009, 2.357, 17.097], [-8.852, 4.903, 17.022], [-13.321, -5.365, 16.964], [-10.878, -2.598, 17.012], [-15.946, 6.961, 17.033], [-13.505, 9.642, 17.012], [-18.384, -1.062, 16.995], [-18.3, 1.554, 19.216], [-15.804, 4.43, 19.278], [-13.469, 7.148, 19.277], [-11.067, 9.908, 19.242], [-15.892, -0.729, 19.181], [-13.4, 2.12, 19.42], [-11.074, 4.852, 19.48], [-8.63, 7.59, 19.079], [-13.37, -2.867, 19.154], [-10.96, -0.134, 19.412], [-8.563, 2.626, 19.449], [-6.139, 5.481, 19.143], [-15.878, 1.808, 21.934], [-13.426, 4.618, 21.934], [-10.974, 7.428, 21.934], [-15.878, -3.25, 21.934], [-13.426, -0.44, 21.934], [-10.974, 2.37, 21.934], [-8.522, 5.18, 21.934], [-13.426, -5.498, 21.934], [-10.974, -2.688, 21.934], [-15.878, 6.866, 21.934], [-13.426, 9.676, 21.934], [-18.33, -1.002, 21.934], [-18.33, 1.527, 24.411], [-15.878, 4.337, 24.411], [-13.426, 7.147, 24.411], [-10.974, 9.958, 24.411], [-15.878, -0.721, 24.411], [-13.426, 2.089, 24.411], [-10.974, 4.899, 24.411], [-8.522, 7.709, 24.411], [-13.426, -2.969, 24.411], [-10.974, -0.159, 24.411], [-8.522, 2.651, 24.411], [-6.069, 5.461, 24.411]]}, "run_times": ["search of a film's placings with PET-MAD (156 atoms): 130 s on 16 vCPUs (AMD EPYC).", "r²SCAN+rVV10 relaxation of a slab, 5 runs (48 to 156 atoms): 64 to 1,248 s each on 16 vCPUs (AMD EPYC, Intel Xeon).", "r²SCAN+rVV10 levels of a slab (156 atoms): 172 s on 16 vCPUs (AMD EPYC)."]}